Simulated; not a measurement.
{"material": "amorphous SiO₂/largely crystalline HfO₂ with an oxide layer of Be, at 3.6×10¹⁴ cations/cm²", "family": "thinner and thicker dipole layers between amorphous silica and largely crystalline hafnia", "design": {"dopant": "Be", "codopant": null, "share": 50, "cations": 4}, "added_cations_1e14_per_cm2": {"Be": 3.63}, "method": "Learned potentials made this structure. NEP89 quenched the two films, and PET-MAD relaxed them, and then, with every mass set to 25 u, melted the middle of the stack at 5000 K, held it at 3200 K for 4.5 ps, cooled it to 1400 K in 9 ps and then to 100 K, and relaxed it. r²SCAN at 500 eV (PAW, Γ point, dipole correction) then relaxed it for up to 12 steps, towards 0.12 eV/Å. Atoms tagged 0 stayed where the potentials put them, and those tagged 2 moved as one body. The undoped stacks' and crystalline oxides' values were calculated beforehand in the DFT code, with the same PAW files. A threshold shift is the vacuum step of a blank, which is the same stack with a layer of HfO₂, less this stack's. The blank's layer has as many cations as this one. What HSE06 adds to the blank is taken from a blank with eight. No cell was tested for whether bonds still join the silica to the hafnia.", "check_against_measurements": "At this dose the method failed its check. With La, Al and Y, mean shifts from the blank were 0.165 V off, where predicting no shift gives 0.166, though the three came out in the measured order. From the stack with no layer, which wasn't the check's zero, they were 0.05 V off. The measured values were interpolated or scaled from other doses, and the other elements and quantities are unchecked at this one. No measured shift was compared for Be.", "limits": "There is no silicon channel, gate metal or fixed charge, and the layer was put at the interface by hand. The potentials have no explicit long-range electrostatics. PET-MAD's energies favour large dipoles more than r²SCAN's do, so it probably exaggerates differences between layers. The slab's free faces can set its gap. The melt's height is fixed by an assumed volume for each oxide, which the added thickness mostly repeats.", "note": "This is one small glass. Its step scatters from glass to glass by 0.6 to 1.2 V, depending on the layer, so only the mean of many is a prediction. A state's shares are as the DFT code divides it among the atoms, and another division would give other shares.", "zero_of_the_shifts": "The blank only adds HfO₂ to HfO₂, which should shift nothing, yet its vacuum step lies 0.21 ± 0.05 V from that of the stack with no layer, for an unknown cause. So the zero of these shifts is unsure by about that much, and those from the blank were mostly more negative than the measured ones.", "threshold_shift_of_all_cells_V": {"mean": 0.007, "standard_error": 0.064, "cells": 128, "mean_from_the_stack_with_no_layer": 0.22}, "r2SCAN": {"vacuum_step_hafnia_less_silica_eV": -1.366, "slab_gap_eV": 3.977, "highest_filled_state_shares": {"O": 0.93, "Si": 0.0, "Hf": 0.06, "Be": 0.02}, "lowest_empty_state_shares": {"O": 0.39, "Si": 0.0, "Hf": 0.6, "Be": 0.01}, "threshold_shift_V": -0.037, "largest_force_left_eV_per_angstrom": 0.084, "dopants": {"Be": {"effective_coordination_number": 3.39, "oxygen_bond_angstrom": 1.604, "share_of_its_oxygens_on_Si": 0.17, "share_of_its_oxygens_on_Hf": 0.92}}, "Si_O_Si_bridges": 45, "oxygens_on_one_Si": 6, "O_O_bonds": 0}, "structure_from_the_learned_potentials": {"cell_angstrom": [10.5, 10.5, 27.0], "elements": "O O O Si O Si Si Si Si O O O Si O O Si O O Si O Si O O Si O Si O Si O Si O O O O O Si O O Si O Si O O O O O O Si O O O O O O O Si O Si Si Si Si O Si O O O O O Si O O O O Hf O Hf Hf O O O O O O O O O Hf Hf O O O Hf O Hf O O O O Hf O Hf O O O Hf O Hf Hf O O O O Hf Hf Hf O Hf Hf O Hf O O O Hf Hf Hf O O O Hf O Hf O O O O O O O O Hf O O O Be O Be O Be Be O O", "tags": "10100111100101111100001100001000111111010101001000010001111010110101010022122122122221112121112222212211211121221221111211112212122111212111122211111111", "positions_angstrom": [[2.764, 5.466, 10.309], [8.64, 5.703, 7.52], [2.437, 9.883, 9.005], [5.654, 4.928, 6.71], [6.681, 10.021, 8.82], [5.972, 0.94, 9.105], [0.674, 3.736, 11.99], [3.106, 6.685, 11.344], [1.616, 4.824, 9.294], [6.353, 4.644, 8.157], [8.553, 8.902, 7.402], [0.303, 0.572, 11.726], [1.719, 0.686, 8.501], [8.113, 0.478, 12.003], [8.767, 4.51, 14.284], [9.442, 10.3, 11.369], [4.663, 0.499, 9.946], [9.804, 8.835, 11.985], [2.967, 1.622, 5.932], [2.766, 3.223, 5.621], [8.082, 9.222, 8.899], [2.188, 3.916, 7.99], [7.981, 7.737, 9.59], [1.735, 1.226, 11.392], [8.873, 7.211, 5.373], [7.969, 4.474, 8.367], [9.904, 9.843, 5.361], [2.728, 4.519, 6.575], [9.776, 3.012, 12.353], [0.227, 0.651, 5.902], [0.451, 7.987, 6.742], [4.494, 1.259, 5.438], [7.301, 2.911, 12.676], [9.141, 10.11, 9.772], [8.231, 4.897, 9.886], [2.385, 8.358, 9.3], [1.581, 1.592, 9.81], [4.187, 6.521, 12.486], [8.563, 2.838, 5.979], [2.966, 0.259, 11.836], [8.208, 5.837, 5.949], [6.86, 1.867, 10.135], [2.876, 1.287, 7.526], [5.484, 1.19, 12.284], [8.455, 3.114, 7.593], [5.592, 3.574, 5.845], [0.76, 4.91, 13.094], [9.53, 8.482, 6.188], [0.432, 0.506, 7.518], [6.58, 5.996, 5.902], [1.726, 0.815, 5.24], [0.886, 8.169, 9.94], [4.114, 5.325, 6.836], [0.811, 6.047, 8.529], [7.326, 1.817, 5.564], [8.214, 6.413, 10.519], [7.397, 7.831, 14.065], [4.562, 0.08, 11.529], [0.236, 7.682, 11.345], [1.43, 6.865, 7.277], [6.952, 1.628, 11.768], [1.761, 5.754, 6.126], [8.675, 3.005, 13.544], [0.65, 4.114, 10.38], [8.563, 4.352, 5.293], [3.482, 7.939, 10.387], [5.712, 1.647, 7.677], [5.253, 9.192, 11.998], [5.797, 2.002, 6.106], [7.028, 6.48, 11.589], [2.737, 7.598, 7.907], [9.898, 2.016, 5.598], [8.202, 3.083, 19.947], [9.676, 10.082, 21.331], [3.214, 5.679, 14.847], [9.677, 3.082, 21.331], [1.838, 8.332, 20.228], [3.426, 10.177, 16.4], [0.471, 4.83, 21.699], [2.951, 6.582, 19.944], [8.806, 1.842, 14.632], [5.672, 6.584, 19.75], [8.53, 1.334, 21.76], [3.279, 4.832, 21.758], [8.2, 6.585, 19.948], [4.246, 4.964, 17.761], [5.559, 3.096, 17.629], [1.682, 6.83, 14.328], [0.471, 8.333, 21.702], [4.086, 3.042, 16.133], [5.671, 10.082, 19.75], [5.235, 9.994, 17.558], [1.479, 4.804, 18.17], [10.48, 6.499, 17.641], [0.425, 3.082, 19.743], [5.719, 1.332, 21.707], [2.953, 3.082, 19.943], [8.531, 8.334, 21.76], [4.425, 3.081, 21.334], [1.509, 1.232, 18.106], [7.088, 1.334, 20.235], [3.278, 1.333, 21.757], [1.868, 2.641, 12.163], [9.48, 8.23, 18.279], [7.09, 4.833, 20.234], [2.114, 8.396, 15.247], [5.444, 6.604, 17.618], [10.437, 9.912, 17.755], [0.422, 10.081, 19.744], [7.006, 3.089, 16.177], [0.423, 6.583, 19.745], [8.532, 4.835, 21.759], [5.974, 7.544, 12.808], [7.086, 8.334, 20.237], [1.84, 4.831, 20.228], [9.462, 4.662, 17.428], [2.924, 1.502, 16.696], [0.182, 3.059, 17.691], [6.841, 4.861, 18.108], [4.422, 10.082, 21.334], [1.039, 6.0, 16.066], [4.186, 8.121, 17.366], [8.75, 6.95, 16.297], [2.751, 4.679, 16.41], [1.839, 1.333, 20.228], [9.676, 6.583, 21.331], [8.844, 9.707, 16.461], [5.72, 4.832, 21.704], [1.479, 3.001, 16.16], [4.423, 6.581, 21.334], [5.674, 3.082, 19.75], [7.872, 1.058, 16.262], [6.182, 6.052, 15.881], [6.217, 10.494, 15.98], [3.278, 8.332, 21.756], [6.795, 8.33, 17.971], [0.47, 1.333, 21.699], [4.35, 1.397, 18.06], [9.718, 6.447, 11.164], [6.871, 1.371, 18.117], [7.776, 4.976, 16.195], [2.95, 10.083, 19.944], [8.199, 10.083, 19.947], [5.718, 8.332, 21.709], [2.762, 8.701, 16.644], [10.036, 6.926, 14.025], [8.265, 8.332, 17.187], [1.654, 7.213, 12.124], [9.922, 5.448, 13.696], [8.727, 7.452, 14.709], [1.486, 8.514, 17.807], [9.564, 1.417, 17.482]]}, "structure_after_r2SCAN": {"cell_angstrom": [10.5, 10.5, 27.0], "elements": "O O O Si O Si Si Si Si O O O Si O O Si O O Si O Si O O Si O Si O Si O Si O O O O O Si O O Si O Si O O O O O O Si O O O O O O O Si O Si Si Si Si O Si O O O O O Si O O O O Hf O Hf Hf O O O O O O O O O Hf Hf O O O Hf O Hf O O O O Hf O Hf O O O Hf O Hf Hf O O O O Hf Hf Hf O Hf Hf O Hf O O O Hf Hf Hf O O O Hf O Hf O O O O O O O O Hf O O O Be O Be O Be Be O O", "tags": "10100111100101111100001100001000111111010101001000010001111010110101010022122122122221112121112222212211211121221221111211112212122111212111122211111111", "positions_angstrom": [[2.731, 5.427, 10.308], [8.64, 5.703, 7.52], [2.432, 9.882, 9.008], [5.654, 4.928, 6.71], [6.681, 10.021, 8.82], [5.946, 0.925, 9.096], [0.584, 3.729, 11.967], [3.051, 6.649, 11.337], [1.588, 4.806, 9.285], [6.353, 4.644, 8.157], [8.553, 8.902, 7.402], [0.275, 0.579, 11.725], [1.719, 0.686, 8.501], [8.079, 0.479, 11.975], [8.638, 4.486, 14.248], [9.419, 10.304, 11.359], [4.64, 0.471, 9.936], [9.776, 8.837, 11.969], [2.967, 1.622, 5.932], [2.766, 3.223, 5.621], [8.082, 9.222, 8.899], [2.188, 3.916, 7.99], [7.952, 7.741, 9.582], [1.701, 1.242, 11.392], [8.873, 7.211, 5.373], [7.969, 4.474, 8.367], [9.904, 9.843, 5.361], [2.728, 4.519, 6.575], [9.702, 2.977, 12.339], [0.227, 0.651, 5.902], [0.451, 7.987, 6.742], [4.494, 1.259, 5.438], [7.223, 2.925, 12.613], [9.143, 10.108, 9.762], [8.203, 4.895, 9.888], [2.365, 8.356, 9.296], [1.571, 1.596, 9.807], [4.126, 6.461, 12.475], [8.563, 2.838, 5.979], [2.931, 0.283, 11.844], [8.208, 5.837, 5.949], [6.816, 1.87, 10.115], [2.876, 1.287, 7.526], [5.456, 1.159, 12.278], [8.455, 3.114, 7.593], [5.592, 3.574, 5.845], [0.62, 4.909, 13.064], [9.53, 8.482, 6.188], [0.432, 0.506, 7.518], [6.58, 5.996, 5.902], [1.726, 0.815, 5.24], [0.857, 8.181, 9.918], [4.114, 5.325, 6.836], [0.811, 6.047, 8.529], [7.326, 1.817, 5.564], [8.171, 6.416, 10.507], [7.271, 7.842, 14.059], [4.52, 0.068, 11.52], [0.194, 7.684, 11.309], [1.43, 6.865, 7.277], [6.905, 1.617, 11.734], [1.761, 5.754, 6.126], [8.575, 2.989, 13.507], [0.592, 4.101, 10.357], [8.563, 4.352, 5.293], [3.436, 7.906, 10.394], [5.712, 1.647, 7.677], [5.156, 9.161, 11.994], [5.797, 2.002, 6.106], [6.989, 6.492, 11.58], [2.737, 7.598, 7.907], [9.898, 2.016, 5.598], [7.933, 3.004, 19.87], [9.407, 10.002, 21.255], [3.029, 5.614, 14.8], [9.409, 3.003, 21.255], [1.57, 8.252, 20.152], [3.223, 10.126, 16.326], [0.203, 4.751, 21.622], [2.683, 6.502, 19.867], [8.653, 1.82, 14.597], [5.404, 6.504, 19.673], [8.262, 1.254, 21.683], [3.011, 4.753, 21.681], [7.931, 6.506, 19.871], [4.015, 4.908, 17.688], [5.311, 3.037, 17.542], [1.521, 6.788, 14.283], [0.202, 8.253, 21.625], [3.859, 2.982, 16.063], [5.403, 10.003, 19.674], [5.021, 9.955, 17.473], [1.229, 4.716, 18.098], [10.233, 6.419, 17.57], [0.156, 3.002, 19.667], [5.451, 1.252, 21.63], [2.685, 3.003, 19.866], [8.262, 8.255, 21.684], [4.157, 3.002, 21.257], [1.264, 1.168, 18.02], [6.82, 1.254, 20.159], [3.01, 1.254, 21.68], [1.804, 2.661, 12.166], [9.25, 8.172, 18.223], [6.822, 4.754, 20.157], [1.964, 8.371, 15.146], [5.213, 6.554, 17.531], [10.201, 9.843, 17.678], [0.154, 10.002, 19.668], [6.769, 3.021, 16.102], [0.154, 6.503, 19.668], [8.263, 4.755, 21.682], [5.879, 7.515, 12.798], [6.818, 8.254, 20.16], [1.572, 4.751, 20.152], [9.225, 4.579, 17.348], [2.69, 1.436, 16.613], [-0.057, 2.979, 17.614], [6.602, 4.8, 18.022], [4.154, 10.002, 21.258], [0.845, 5.972, 16.02], [3.949, 8.062, 17.299], [8.544, 6.876, 16.254], [2.523, 4.611, 16.346], [1.571, 1.253, 20.151], [9.407, 6.503, 21.254], [8.616, 9.629, 16.376], [5.451, 4.752, 21.627], [1.241, 2.944, 16.087], [4.154, 6.501, 21.257], [5.406, 3.002, 19.673], [7.651, 0.995, 16.18], [5.973, 6.006, 15.794], [5.997, 10.43, 15.884], [3.009, 8.253, 21.679], [6.573, 8.262, 17.897], [0.202, 1.254, 21.622], [4.102, 1.343, 17.981], [9.681, 6.452, 11.127], [6.608, 1.27, 18.023], [7.549, 4.903, 16.122], [2.682, 10.003, 19.867], [7.931, 10.004, 19.87], [5.45, 8.253, 21.632], [2.555, 8.659, 16.565], [9.872, 6.914, 13.986], [8.046, 8.27, 17.134], [1.591, 7.182, 12.096], [9.772, 5.442, 13.665], [8.582, 7.424, 14.695], [1.256, 8.475, 17.701], [9.307, 1.346, 17.424]]}, "run_times": ["melt and quench of 2 cells with the learned potential PET-MAD, 64 runs (152 atoms): 2,042 to 4,110 s each on 4 vCPUs (AMD EPYC, Intel Xeon).", "r²SCAN relaxation, 128 runs (152 atoms): 95 to 919 s each on 16 vCPUs (AMD EPYC, Intel Xeon).", "HSE06 single point, 4 runs (152 atoms): 384 to 696 s each on 16 vCPUs (AMD EPYC, Intel Xeon)."]}